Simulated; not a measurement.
{"formula": "SrCaPd4Sn2", "space_group": "P-6m2", "property": "orbital make-up of the electronic states", "method": {"name": "r²SCAN, with Löwdin's projections of the states", "program": "our DFT code", "known_error": "In our tests on 61 crystals, our DFT code and VASP agreed within 0.05 eV on a centre and 1 point on a share nine times in ten, but another choice of orbitals often changes a share by 10 to 60% of itself, and typically moves a centre by 0.1 eV, or by 0.3 for an early metal's d and 0.7 for a metal's p."}, "notes": ["Our DFT code projects the states on free atoms' orbitals, made orthogonal by Löwdin's method, and our own script averages over energy, so counts and shares are approximate.", "A shell's centre is the mean energy of the middle 80% of its filled states, over all its element's atoms, and its marks are the means around their 10% and 90% points. Its count includes its share of the bonds, so a formally empty shell has one too.", "Energies are from the Fermi level, and states are counted down to −12 eV, or −17 for Sn 5s and Sn 5p. A shell may have gaps between its marks, so its centre is a mean and needn't be a level. Weight in a distant band can pull a mark far out, and the centre too.", "Densities of states are of both spins, and are converged to about 5%, except beside narrow peaks and in dips. Those at the Fermi level are averaged over about 0.1 eV, so beside a steep edge they take in its tail.", "The rest of the states lies in shells that aren't named, such as most elements' outer s, or in no orbital, as between the atoms. Most metals' empty p shells aren't projected on, so their neighbours' counts and shares take in part of that weight.", "The empty d shells of Sr and Ca are projected on for the shares, and not for the counts.", "The d shells of Sr and Ca are wide enough to take in part of the neighbours' states, so their weight at the Fermi level can be too high.", "These states are calculated without spin–orbit coupling, which would split Sn 5p."], "structure": {"cell": {"a": 4.592, "c": 9.77}, "sites": [["Sr", "1a", 0, 0, 0], ["Ca", "1d", "1/3", "2/3", 0.5], ["Pd", "2g", 0, 0, 0.3223], ["Pd", "2h", "1/3", "2/3", 0.2043], ["Sn", "2i", "2/3", "1/3", 0.2635]], "relaxed_in": "r²SCAN", "starting_structure": "a calculated one from the Open Quantum Materials Database"}, "values": {"filled_shells": {"Pd 4d": {"electrons_per_atom": 9.5, "centre_eV": -3.0, "lower_mark_eV": -4.4, "upper_mark_eV": -1.9}, "Sn 5s": {"electrons_per_atom": 1.5, "centre_eV": -7.75, "lower_mark_eV": -8.8, "upper_mark_eV": -2.1}, "Sn 5p": {"electrons_per_atom": 3.1, "centre_eV": -2.84, "lower_mark_eV": -5.0, "upper_mark_eV": -0.3}}, "states_at_the_fermi_level_per_eV_per_atom": 0.5, "mean_states_per_eV_per_atom_in_ranges_from_the_fermi_level": {"−1.5 to 0 eV": 0.42, "−0.3 to 0 eV": 0.53, "0 to 0.3 eV": 0.47, "0 to 1.5 eV": 0.43}, "shares_at_the_fermi_level_percent": {"Sn 5p": 41, "Pd 4d": 26, "Sr 4d": 9, "Ca 3d": 6, "Sn 5s": 2, "the rest": 16}, "states_at_the_fermi_level_per_eV_per_atom_of_its_element": {"Sr 4d": 0.34, "Ca 3d": 0.25, "Pd 4d": 0.26, "Sn 5s": 0.04, "Sn 5p": 0.83}}, "ground_state": {"method": "r²SCAN", "program": "our DFT code", "energy_above_hull_meV_per_atom": 20, "magnetic_order": "none"}, "notes_on_the_results": {"notes": ["Within 1.5 eV of the Fermi level the density of states, per eV and atom and averaged over about 0.1 eV, is highest (0.55) at −0.20 eV. Within 1.5 eV of the Fermi level it is lowest (0.28) at −1.25 eV."]}, "run_times": {"this_property": ["Our DFT code, r²SCAN single point with density of states, 2 runs (8 atoms, 324 k-points, 2,023-point k-mesh for the density of states): 75 to 77 s each on 4 vCPUs (AMD EPYC).", "Of these, the runs added for the analysis of the shells (methods run: r²SCAN) used 5.1 vCPU-minutes.", "Of these, the runs added for the analysis of the Fermi level (methods run: r²SCAN) used 5.0 vCPU-minutes.", "A calculation may also rest on runs that weren't added for it."]}}